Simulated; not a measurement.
{"step": "Si–C + H₂ → Si–H + H–C", "site": "a vacancy of O", "place": "0.4 Å into the amorphous SiO₂ from interface 2, the C face, (000-1), of 4H-SiC under SiO₂", "stack": "SiO₂ on the polar faces of 4H-SiC", "series": ["the reactions of one O vacancy (at O256, a vacancy of O) in a stack of SiO₂ on the polar faces of 4H-SiC, by the reagent", "the step Si–C + H₂ → Si–H + H–C, at the O vacancy of amorphous SiO₂ in a stack of SiO₂ on the polar faces of 4H-SiC, by its depth at interface 2, the C face, (000-1), of 4H-SiC under SiO₂"], "model": "The clean cell has 282 atoms and is 11.1 × 11.1 Å in the plane. It repeats 15 Å of 4H-SiC and 11 Å of amorphous SiO₂, with no vacuum. In the plane the 4H-SiC has r²SCAN's lattice constant (a = 3.078 Å). The film is one small, fully bonded network of about 2.2 g/cm³, which stands in for the glass. Interface 1 has 11 Si–O bonds to the film, with one C adatom on three Si. Interface 2 has eight C–Si and three C–O bonds to the film. The cell is one of 48 networks that were annealed by switching bonds under a model of springs, with eight H atoms on chosen sorts of site. The learned potential PET-MAD relaxed the lowest, and r²SCAN chose among eight for a low energy, a clean gap, a small field in the channel and a usual density. The cell was aged until 47 anneals and pushes with PET-MAD proposed nothing that r²SCAN put 0.01 eV lower. r²SCAN then relaxed its atoms and its period. A real interface has many local structures, and this is only one.", "method": "Plane-wave PAW DFT in our DFT code, with waves that fade out about a cutoff of 510 eV and end at 561, the one k-point (¼, ¼, ¼) and 0.01 eV of Gaussian smearing. A model of springs sketched routes for this step, with its possible partners and the sides from which they meet. PET-MAD and another learned potential followed those, and proposed 2 routes. The meta-GGA r²SCAN took a single point at each one's top, and relaxed the ends of each, with all atoms free in a fixed lattice. It ran a climbing-image nudged elastic band of five inner images on 1 of them. The screened hybrid HSE06 then relaxed that route's ends and band again. The values in the double range-separated hybrid HISS are single points on HSE06's structures. The values in r²SCAN+rVV10 and the GGA RPBE are single points on r²SCAN's structures. The periodic images of each stage's fitted dipole are removed by this study's own model of layered dielectrics. Every functional's start, top and end were solved with a search for lower electronic states. This is one step at one site of one model, and another mechanism can be lower. The energies have no vibrations, tunnelling or temperature.", "known_errors": "Against 10 measured activation energies of H₂'s reaction with dangling bonds and of the H's loss, with zero-point terms, HSE06 was 0.35 eV off on average (16% of their size). That missed our marks, but beat predicting no change between like cases. The others' mean misses were: HISS 0.36 eV (17%), r²SCAN 0.39 eV (18%). At the Si and Ge of a channel, its barriers counted from H₂ in the gas were on average 0.33 eV too low (21%), and its energies to free an H atom 0.48 eV too high (18%). Some of the measured barriers count from H₂ dissolved in the oxide, which could move that first error by 0.1 eV (6%) either way. Those are all in Si, SiGe, SiC or SiO₂, and no other material's, passivant's or step's energy was checked. In 162 cases drawn at random, a wider search from another seed found a top over 0.1 eV lower in r²SCAN for 11, by up to 1.05 eV (65% of its barrier). In 124 cases, VASP's r²SCAN barrier on the same structures differed by 0.01 eV on average (0.9%). A site alone was relaxed once from the clean stack's structure, with no search for lower forms. ", "conventions": "The reaction energy is the end's less the start's. Each is this route's own local minimum, with the reactants or the products side by side, and their lowest form can lie well under it. Atoms keep their numbers in the clean stack, but for added ones and the site's own H, which follow those, and z runs across the layers. Each near atom is given in one periodic image, so a bond may cross the cell's edge. An IAO charge is an atom's charge in our DFT code's intrinsic atomic orbitals.", "bonds_in_HSE06": {"broken": ["C3–Si214", "H283–H284"], "formed": ["C3–H284", "Si214–H283"]}, "barrier_eV": {"HSE06": 0.85, "HISS": 0.96, "r²SCAN": 0.79, "r²SCAN+rVV10": 0.79, "RPBE": 0.67}, "reverse_barrier_eV": {"HSE06": 2.76, "HISS": 2.96, "r²SCAN": 2.7, "r²SCAN+rVV10": 2.68, "RPBE": 2.68}, "reaction_energy_eV": {"HSE06": -1.91, "HISS": -2.0, "r²SCAN": -1.92, "r²SCAN+rVV10": -1.89, "RPBE": -2.01}, "eV over the neutral site alone and H₂ in the gas": {"start": {"HSE06": 0.72, "HISS": 0.65, "r²SCAN": 0.69, "r²SCAN+rVV10": 0.58, "RPBE": 1.09}, "top": {"HSE06": 1.58, "HISS": 1.61, "r²SCAN": 1.47, "r²SCAN+rVV10": 1.37, "RPBE": 1.76}, "end": {"HSE06": -1.19, "HISS": -1.35, "r²SCAN": -1.23, "r²SCAN+rVV10": -1.31, "RPBE": -0.92}}, "agreement_of_the_functionals": {"spread_of_the_barrier": "0.29 eV, or 34% of HSE06's barrier", "all_give_the_reaction_energy_one_sign": true}, "paths": {"HSE06": {"distance_along_it_angstrom": [0.0, 0.65, 1.25, 1.96, 2.57, 2.94, 3.71], "uncorrected_energy_eV": [0.0, 0.08, 0.37, 0.86, -0.41, -1.43, -1.91], "lengths_angstrom": {"C3–Si214": [2.04, 2.07, 2.26, 2.74, 2.85, 3.02, 3.25], "C3–H284": [2.36, 2.24, 2.09, 1.84, 1.28, 1.11, 1.09], "Si214–H283": [2.59, 2.28, 2.02, 1.76, 1.54, 1.48, 1.46], "H283–H284": [0.74, 0.75, 0.76, 0.85, 1.25, 1.51, 1.71]}}, "r²SCAN": {"distance_along_it_angstrom": [0.0, 0.62, 1.38, 2.09, 2.67, 3.24, 3.88], "uncorrected_energy_eV": [0.0, 0.06, 0.37, 0.79, -0.3, -1.66, -1.92], "lengths_angstrom": {"C3–Si214": [2.05, 2.07, 2.29, 2.75, 2.87, 3.12, 3.26], "C3–H284": [2.39, 2.26, 2.1, 1.86, 1.33, 1.1, 1.09], "Si214–H283": [2.65, 2.39, 2.04, 1.78, 1.55, 1.47, 1.46], "H283–H284": [0.74, 0.74, 0.76, 0.85, 1.23, 1.57, 1.71]}}}, "hydrogen's_vibrations_in_r²SCAN": {"moving_atoms_with_all_others_held": ["H283", "H284"], "harmonic_modes_per_cm": {"start": [397, 427, 575, 590, 829, 4413], "top": ["626i", 642, 970, 1078, 1523, 2850], "end": [862, 921, 970, 1043, 2313, 3004], "H₂ in the gas": [4437]}, "zero_point_energy_to_add_eV": {"barrier": {"H": -0.01, "D": -0.007}, "top_over_H₂_in_the_gas": {"H": 0.16, "D": 0.12}, "reverse_barrier": {"H": -0.127, "D": -0.09}, "reaction_energy": {"H": 0.117, "D": 0.083}}}, "rates": {"about": "Estimates as (kT/h) exp(−barrier/kT), with any zero-point term above, and with no entropy or tunnelling. They are for atoms that already lie as at that end, so the supply of a reactant isn't in them. A barrier under 0.15 eV has none, nor has a path with no top between its ends, or an end that is held or that lies over a dip. The isotope ratio is from the harmonic partition functions of the modes above. An error of 0.1 eV is a factor of 18 at 125 °C, and of 6 at 400 °C.", "forward at 125 °C": {"log10_per_second": {"HSE06": 2.3, "HISS": 0.9, "r²SCAN": 3.0, "r²SCAN+rVV10": 3.0, "RPBE": 4.6}, "spread_in_decades": 3.7, "rate_over_that_with_D_for_every_moving_H": 1.7}, "forward at 400 °C": {"log10_per_second": {"HSE06": 6.9, "HISS": 6.0, "r²SCAN": 7.3, "r²SCAN+rVV10": 7.3, "RPBE": 8.2}, "spread_in_decades": 2.2, "rate_over_that_with_D_for_every_moving_H": 1.8}, "reverse at 125 °C": {"log10_per_second": {"HSE06": -20.4, "HISS": -22.9, "r²SCAN": -19.7, "r²SCAN+rVV10": -19.4, "RPBE": -19.4}, "spread_in_decades": 3.5, "rate_over_that_with_D_for_every_moving_H": 3.0}, "reverse at 400 °C": {"log10_per_second": {"HSE06": -6.6, "HISS": -8.1, "r²SCAN": -6.1, "r²SCAN+rVV10": -6.0, "RPBE": -6.0}, "spread_in_decades": 2.1, "rate_over_that_with_D_for_every_moving_H": 2.0}}, "electrons_in_HSE06": {"gap of 4H-SiC, eV": 3.13, "start": {"iao_charges": {"H283": 0.05, "H284": -0.04, "C3": -1.04, "Si214": 1.62}}, "top": {"iao_charges": {"H283": 0.01, "H284": 0.1, "C3": -1.15, "Si214": 1.69}, "localised orbitals over the valence edge of 4H-SiC": [{"eV": 0.12, "spin": "both", "filling": 1.0, "largest_shares": {"C3": 0.34, "H283": 0.07, "H284": 0.07}}]}, "end": {"iao_charges": {"H283": -0.22, "H284": 0.2, "C3": -0.99, "Si214": 1.55}}}, "ends_in_HSE06": {"start": [{"atom": "H283", "bonds_angstrom": {"H284": 0.741}}, {"atom": "H284", "bonds_angstrom": {"H283": 0.741}}, {"atom": "C3", "bonds_angstrom": {"Si18": 1.891, "Si17": 1.904, "Si20": 1.977, "Si214": 2.037}, "bond_angles_degrees": [94.0, 102.8, 104.0, 104.7, 108.5, 139.9]}, {"atom": "Si214", "bonds_angstrom": {"O261": 1.605, "O271": 1.642, "O242": 1.666, "C3": 2.037}, "bond_angles_degrees": [100.6, 101.7, 103.5, 104.7, 119.6, 123.1]}], "end": [{"atom": "H283", "bonds_angstrom": {"Si214": 1.457}}, {"atom": "H284", "bonds_angstrom": {"C3": 1.087}}, {"atom": "C3", "bonds_angstrom": {"H284": 1.087, "Si20": 1.849, "Si18": 1.86, "Si17": 1.873}, "bond_angles_degrees": [101.4, 107.1, 109.7, 111.1, 112.3, 114.6]}, {"atom": "Si214", "bonds_angstrom": {"H283": 1.457, "O261": 1.626, "O271": 1.629, "O242": 1.659}, "bond_angles_degrees": [99.8, 101.1, 104.3, 108.7, 118.7, 125.7]}]}, "near_atoms_in_HSE06_angstrom": {"start": {"H284": [0.82, -0.65, -0.18], "H283": [0.57, -1.07, -0.74], "Si214": [-1.22, 0.7, -0.12], "C3": [-0.02, 0.75, 1.53], "H187": [0.96, -2.27, 0.71], "Si17": [-0.27, -0.96, 2.33], "O261": [-0.79, 1.5, -1.44], "O242": [-1.94, -0.69, -0.68], "O260": [0.45, -1.01, -2.66], "O275": [2.58, 0.28, -1.63], "C2": [1.02, -2.2, 1.8], "O271": [-2.52, 1.54, 0.43], "C13": [-1.96, -1.55, 1.85], "O273": [1.35, 2.77, -1.07], "Si20": [1.81, 1.28, 2.05], "Si201": [-2.27, -2.08, 0.12], "Si18": [-1.1, 2.01, 2.44], "Si208": [0.29, 2.42, -2.22], "Si212": [1.67, 0.05, -2.96], "C7": [3.17, 0.06, 1.45], "O246": [-1.35, -3.18, -0.65], "C14": [-2.79, 1.5, 1.84], "Si195": [3.66, -0.02, -0.45], "H185": [-0.71, 3.67, 0.72], "C8": [2.31, 3.07, 1.59], "C4": [-0.68, 3.72, 1.81], "C32": [-0.25, -0.94, 4.22], "C35": [1.86, 1.27, 4.05], "C33": [-1.09, 2.0, 4.29]}, "top, those over 0.1 Å from the start": {"H284": [0.0, 0.0, 0.0], "H283": [-0.13, -0.42, -0.73], "Si214": [-1.56, 0.59, -0.5], "C3": [0.1, 0.76, 1.67], "O261": [-1.07, 1.56, -1.67], "O242": [-2.39, -0.76, -0.89], "O260": [0.39, -1.03, -2.58], "O275": [2.46, 0.23, -1.49], "O273": [1.17, 2.68, -0.97], "Si201": [-2.4, -2.1, 0.07], "Si212": [1.63, 0.01, -2.87]}, "end, those over 0.1 Å from the start": {"H284": [0.22, 0.87, 0.73], "H283": [-0.57, -0.19, -0.36], "Si214": [-1.79, 0.5, -0.74], "C3": [0.2, 0.79, 1.81], "H187": [0.97, -2.21, 0.63], "O261": [-1.32, 1.56, -1.87], "O242": [-2.79, -0.81, -0.99], "O260": [0.36, -1.05, -2.55], "O275": [2.42, 0.25, -1.46], "O271": [-2.5, 1.49, 0.35], "C13": [-1.97, -1.51, 1.71], "O273": [0.99, 2.59, -0.9], "Si20": [1.92, 1.29, 2.26], "Si201": [-2.52, -2.09, 0.01], "Si208": [0.06, 2.37, -2.23], "Si212": [1.58, 0.01, -2.83], "O246": [-1.51, -3.15, -0.7], "C35": [1.92, 1.28, 4.17]}}, "run_times": ["r²SCAN relaxation in our DFT code (282 atoms): 48 s on 16 vCPUs (AMD EPYC).", "r²SCAN single point with a search for lower states in our DFT code, 5 runs (281 to 283 atoms): 100 to 371 s each on 16 vCPUs (AMD EPYC, Intel Xeon).", "sketches of the reaction's routes from a model of springs: 4 s on 2 vCPUs (AMD EPYC).", "searches for saddles and their ends with a learned potential, and not DFT (283 atoms): 6 s on one shared H100.", "r²SCAN single point in our DFT code, 2 runs (283 atoms): 29 to 51 s each on 16 vCPUs (AMD EPYC, Intel Xeon).", "r²SCAN relaxation of a reaction's end in our DFT code, 5 runs (281 to 283 atoms): 62 to 205 s each on 16 vCPUs (AMD EPYC, AMD EPYC 9755, Intel Xeon).", "search of the reaction's routes with the learned potential PET-MAD (283 atoms): 1,172 s on 16 vCPUs (AMD EPYC).", "r²SCAN elastic band in our DFT code (283 atoms): 1,635 s on 16 vCPUs (Intel Xeon).", "HSE06 relaxation in our DFT code (282 atoms): 221 s on 16 vCPUs (AMD EPYC).", "HSE06 single point with a search for lower states in our DFT code (282 atoms): 29 s on one H200.", "HSE06 relaxation of a reaction's end in our DFT code, 2 runs (283 atoms): 344 to 932 s each on 16 vCPUs (Intel Xeon).", "HSE06 elastic band in our DFT code (283 atoms): 92 s on one H100.", "HSE06 single point with a search for lower states in our DFT code, 4 runs (281 to 283 atoms): 30 s each on one H100.", "HSE06 relaxation of a reaction's end in our DFT code (281 atoms): 15 s on one H100.", "HISS single point with a search for lower states in our DFT code, 4 runs (281 to 283 atoms): 44 to 45 s each on one H100.", "HISS single point with a search for lower states in our DFT code (282 atoms): 53 s on one H200.", "RPBE single point with a search for lower states in our DFT code, 5 runs (281 to 283 atoms): 84 to 156 s each on 16 vCPUs (AMD EPYC, AMD EPYC 9755, Intel Xeon).", "r²SCAN+rVV10 single point with a search for lower states in our DFT code, 5 runs (281 to 283 atoms): 80 to 195 s each on 16 vCPUs (AMD EPYC, Intel Xeon, Intel Xeon Platinum 8488C).", "r²SCAN displacements of hydrogen in our DFT code, 3 runs (283 atoms): 217 to 291 s each on 16 vCPUs (AMD EPYC, AMD EPYC 9R45, Intel Xeon)."]}